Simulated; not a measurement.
{"formula": "SmRu2", "space_group": "P6_3/mmc", "property": "optical response and colour of a metal", "method": {"name": "r²SCAN", "program": "our DFT code", "known_error": "In our tests on 21 metals, its reflectance near 633 nm missed the measured one by 4 percentage points in the median, but by 19 to 28 in copper, TiN and AuAl₂, and in an earlier test by 38 in VN."}, "notes": ["The spectrum is that of independent particles, without local fields or spin–orbit coupling. The free electrons' damping isn't calculated, but taken as 0.1 eV. The transitions between bands are smeared by 0.1 eV, and their lifetimes, which would smooth peaks and dips, are left out.", "A reflectance is a flat surface's at normal incidence, and the colour is that of its mirror reflection in daylight. They and ε are means over polarisations. The film is free-standing and has that mean ε, and the sunlight is AM1.5G. The sphere is far smaller than the wavelength, and a value for a range is a mean over photon energy.", "These are the figures of the magnetic order that is given, and can change much with that order. The plasma energy and colour can be far off if the moments are false. The 4f electrons of Sm are held in the core, so every transition from or to them is missing.", "The lowest plasmon is taken as the first energy at which ε₁ rises through zero with an ε₂ under 2, or under 5 if that zero is sharp. The strongest peak of energy loss can lie far higher. Over 8 eV ε₁ often grazes zero, so the plasmon can be many eV wide, and another zero could have counted. Its energy hasn't been tested against measurement.", "The remaining notes are on the crystal's structure and ground state.", "Sm is calculated as trivalent, with its 4f electrons held in the core, so their moment and levels are left out. Its PAW file is pslibrary's, regenerated with an added f projector that was set by agreement with VASP."], "caution": "The crystal's structure or ground state is in some doubt; see the notes after the results.", "values": {"unscreened_plasma_energy_of_free_electrons_eV": 3.69, "polarisation_of_plasmon_and_onset": "none, as they are those of the mean ε", "lowest_plasmon_eV": 10.37, "interband_onset_eV": null, "reflectance_percent": {"450 nm": 60, "550 nm": 66, "633 nm": 66, "650 nm": 66}, "permittivity_at_633_nm": {"ε1": -6.3, "ε2": 38}, "interband_ε2": {"0.5 eV": 84, "0.75 eV": 71, "1 eV": 57, "1.25 eV": 46, "1.5 eV": 43, "2 eV": 37, "3 eV": 21, "5 eV": 8.7}, "plasmonic_quality_−ε1/ε2_at_633_nm": 0.17, "colour_CIELAB": {"L*": 84, "a*": 0, "b*": 4, "C*": 4}, "sunlight_absorbed_by_an_opaque_piece_percent": 34, "daylight_through_a_10_nm_film_percent": 14, "width_of_hyperbolic_range_eV": 0.0, "absorption_of_a_small_sphere_in_water_um2_per_um3": {"400 to 700 nm": 10, "700 to 1350 nm": 3.1}, "mean_interband_ε2_from_800_to_2500_nm": 59}, "structure": {"cell": {"a": 5.261, "c": 9.059}, "sites": [["Sm", "4f", "1/3", "2/3", 0.0668], ["Ru", "2a", 0, 0, 0], ["Ru", "6h", 0.8306, 0.6612, 0.25]], "relaxed_in": "r²SCAN", "starting_structure": "a calculated one from the Materials Project"}, "ground_state": {"method": "r²SCAN", "program": "our DFT code", "energy_above_hull_meV_per_atom": 0, "magnetic_order_without_4f_moments": "antiferromagnetic", "kind_of_order_is_decided_in_this_method": false}, "notes_on_the_results": {"notes": ["The mean ε₁ first rises through zero at 0.93 eV, but with an ε₂ of 60 that is too damped to count as a plasmon. The lowest zero that is sharp, or has little loss, is the plasmon at 10.37 eV.", "The mean ε₂ of the transitions between bands is already over 1 at 0.3 eV, the lowest energy that is looked at, so no onset is given. A clear window, in which it stays under 1 just above the plasmon, is looked for only where the plasmon lies under 5 eV.", "The absorption of a small sphere of it in water has no strong, clear peak between 0.5 and 5 eV, but rises to 59 μm² per μm³ by 5 eV. The sphere's plasmon needs ε₁ near −3.5 and a small ε₂.", "From 0.54 eV to 1.86 eV, ε₁ is negative for one polarisation and positive for another. But to count as hyperbolic it has to be larger in size than ε₂ in both, and no such range is 0.05 eV wide. Within that stretch it comes nearest at 0.80 eV, where ε is −11 + 74i across c and 9.1 + 59i along c.", "The remaining notes are on the crystal's structure and ground state.", "Learned potentials relaxed some other structures of this formula and put them higher, and DFT didn't calculate them, so one may still be lower.", "The magnetic order is undecided, since the lowest states are too close to rank with confidence. DFT often gives a metal weak moments, outside its 4f shells, that the real one lacks, so this one's may not be real.", "The ground state leaves out spin–orbit coupling, which is strong on Ru, and can change or remove the moments, and with them the order and any gap."]}, "run_times": {"this_property": ["Our DFT code, r²SCAN single point with independent-particle optics (12 atoms, 600 k-points, 124 empty bands, spin-polarised): 20 min on 16 vCPUs (AMD EPYC)."]}}